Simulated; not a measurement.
{"formula": "Mn5Co", "space_group": "P4/mmm", "property": "plasma frequency and Fermi velocity", "method": {"name": "r²SCAN", "program": "The DFT code and BoltzTraP2 26.3.1", "known_error": "In our tests on 28 metals, its plasma frequencies missed the measured ones by 13% in the median and were mostly too high, most of all in the magnets Fe and FeSn, at 1.7 and 2.6 times the measured."}, "notes": ["BoltzTraP2 interpolated the bands from 576 irreducible k-points. The sums over the Fermi surface are at 300 K, without spin–orbit coupling. The plasma frequency is Drude's, unscreened. All electrons are taken to have one mean free path λ, which isn't calculated. Correlations that make electrons heavier are left out.", "These are the figures of the magnetic order that is given, and can change much with that order.", "The remaining notes are on the crystal's structure and ground state.", "r²SCAN puts the magnetic metals Cr, Fe and Co too low in energy beside many of their compounds, so one that has been made can seem unstable, most of all where that element is among its competing phases.", "r²SCAN can give a metal moments that are too large, or that the real one lacks, and can choose the wrong order.", "r²SCAN's large moments on Mn made several metals' volumes over 5% too large in our tests."], "caution": "The crystal's structure or ground state is in some doubt; see the notes after the results.", "values": {"plasma_frequency_eV": 4.08, "rms_fermi_velocity_1e5_m_per_s": 3.97, "resistivity_times_mean_free_path_1e-16_ohm_m2": 13.1, "lowest_plasma_frequency_eV": 2.9, "highest_plasma_frequency_eV": 4.55, "resistivity_times_mean_free_path_along_best_axis_1e-16_ohm_m2": 11.2, "resistivity_times_mean_free_path_along_worst_axis_1e-16_ohm_m2": 19.5, "spin_polarisation_of_current_percent": -1}, "structure": {"cell": {"a": 2.948, "c": 9.433}, "sites": [["Mn", "1a", 0, 0, 0], ["Mn", "2g", 0, 0, 0.353], ["Mn", "2h", 0.5, 0.5, 0.1869], ["Co", "1d", 0.5, 0.5, 0.5]], "relaxed_in": "r²SCAN", "starting_structure": "a calculated one from the Alexandria database"}, "ground_state": {"method": "r²SCAN", "program": "dft", "energy_above_hull_meV_per_atom": 12, "magnetic_order": "ferrimagnetic"}, "notes_on_the_results": {"notes": ["The plasma frequency is 4.55 eV in the ab plane and 2.90 along c, with a root mean square of 4.08.", "The resistivity times λ is 11.2 × 10⁻¹⁶ Ω m² in the ab plane and 19.5 along c, with a harmonic mean of 13.1.", "The mean plasma frequency is 2.87 eV for the majority spin and 2.90 eV for the minority spin, which add in squares. In these sums the two spins have 0.28 and 0.27 states per eV and atom, with root-mean-square velocities of 3.90 and 4.05 × 10⁵ m/s. With one relaxation time, the current's spin polarisation is 1%, in favour of the minority spin.", "The remaining notes are on the crystal's structure and ground state.", "The crystal's relaxation moved far from the starting structure."]}, "run_times": {"this_property": ["r²SCAN single point with band energies (6 atoms, 1,152 k-points, bands at 98 k-points, spin-polarised): 21 s on 4 vCPUs (Intel Xeon).", "r²SCAN single point with band energies, 4 runs (6 atoms, 1,152 k-points, spin-polarised): from 10 s (bands at 320 k-points) to 36 s (bands at 576 k-points) on 16 vCPUs, summing to 78 s.", "BoltzTraP2, band interpolation and Boltzmann transport, 3 runs (6 atoms, 8 bands): from 8 s (98 irreducible k-points) to 13 s (576 irreducible k-points) on 4 vCPUs (AMD EPYC), summing to 32 s.", "Together these used 24 vCPU-minutes."]}}